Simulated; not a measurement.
{"formula": "RbCuPdF5", "space_group": "Pnma", "property": "band gap", "method": {"name": "HSE06, without phonons or spin–orbit coupling", "program": "dft", "known_error": "In our tests on 44 magnetic insulators of 3d metals, HSE06 missed the measured gap, mostly an edge of absorption, by 0.7 eV on average, and was usually too wide."}, "notes": ["Excitations within a partly filled d shell can absorb light far below this gap.", "The remaining notes are on the crystal's structure and ground state.", "r²SCAN can choose the wrong magnetic order, or give one to a crystal that really has none."], "values": {"band_gap_eV": 3.05, "gap_type": "direct", "valence_top_at": "Γ", "conduction_bottom_at": "Γ", "least_direct_gap_eV": 3.05, "sizes_of_the_largest_moments_within_atomic_spheres_μB": {"Cu": 0.83}}, "structure": {"cell": {"a": 6.243, "b": 7.164, "c": 10.801}, "sites": [["Rb", "4c", 0.0292, 0.25, 0.3509], ["Cu", "4a", 0, 0, 0], ["Pd", "4c", 0.1958, 0.25, 0.6989], ["F", "4c", 0.0315, 0.25, 0.0615], ["F", "8d", 0.1659, 0.0501, 0.8218], ["F", "8d", 0.2205, 0.056, 0.567]], "relaxed_in": "r²SCAN", "starting_structure": "a calculated one from the Materials Project"}, "ground_state": {"method": "r²SCAN", "program": "dft", "energy_above_hull_meV_per_atom": 11, "band_gap_eV": 0.72, "magnetic_order": "antiferromagnetic"}, "run_times": {"this_property": ["HSE06 single point with band energies (32 atoms, 18 k-points, bands at 6 k-points, spin-polarised): 75 s on 32 vCPUs (AMD EPYC)."]}}